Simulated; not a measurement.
{"formula": "Ti6Fe5Ga", "space_group": "Immm", "property": "magnetic ground state among collinear orders", "method": {"name": "r²SCAN", "program": "dft", "known_error": "On metals of V to Ni other than oxides and halides in our tests, it told rightly whether a magnet has a net moment or is an antiferromagnet in 82 of 96, made strong magnets' net moments 14% too large on average, and gave moments to 13 of 22 that have no magnetic order. Its competing phases and elements may have used any of our builds. Put on one zero, their energies agreed within 0.13 meV per atom in nine of ten, but about one magnetic run in fifty ended in another state."}, "notes": ["The moments are spins alone, and a site's is that within a sphere whose radius is about 0.4 of its atom's shortest bond.", "A label such as Ti1 counts that element's sites, in the structure's order.", "Moments that are too large can reverse the polarisation's sign, as they do in iron.", "r²SCAN puts the magnetic metals Cr, Fe and Co too low in energy beside many of their compounds, so one that has been made can seem unstable, most of all where that element is among its competing phases.", "In our tests r²SCAN made most magnetic metals' net moments too large, a few by over half. A weak moment can be several times too large, and even a large one may not be real."], "caution": "Some of these results are doubtful; see the notes after them.", "structure": {"cell": {"a": 4.279, "b": 6.073, "c": 12.851}, "sites": [["Ti", "4g", 0, 0.2376, 0], ["Ti", "8l", 0, 0.255, 0.3295], ["Fe", "2b", 0, 0.5, 0.5], ["Fe", "4i", 0, 0, 0.168], ["Fe", "4j", 0.5, 0, 0.3386], ["Ga", "2c", 0.5, 0.5, 0]], "relaxed_in": "r²SCAN", "starting_structure": "a calculated one from the Alexandria database"}, "values": {"magnetic_order": "ferrimagnetic", "kind_of_order_is_decided_in_this_method": true, "net_moment_μB_per_formula_unit": 2.14, "magnetisation_T": 0.15, "site_moments_μB": {"Ti1": -0.77, "Ti2": -0.82, "Fe1": 1.88, "Fe2": 1.9, "Fe3": 1.96}, "spin_polarisation_at_fermi_level_percent": -2, "list_of_orders": [{"order": "the ground state's order (spins opposed in all of the Fe1–Ti1 pairs at 2.58 Å, all of the Fe2–Ti2 pairs at 2.59 Å, all of the Fe2–Ti1 pairs at 2.60 Å and none of the Fe2–Fe3 pairs at 3.04 Å)", "energy_meV_per_magnetic_atom": 0}, {"order": "spins opposed in all of the Fe1–Ti1 pairs at 2.58 Å, none of the Fe2–Ti2 pairs at 2.59 Å, all of the Fe2–Ti1 pairs at 2.60 Å and none of the Fe2–Fe3 pairs at 3.04 Å (0.3 to 0.5 μB on Ti and 1.1 to 1.4 μB on Fe)", "energy_meV_per_magnetic_atom": 113}, {"order": "spins opposed in none of the Fe1–Ti1 pairs at 2.58 Å, all of the Fe2–Ti1 pairs at 2.60 Å and none of the Fe2–Fe3 pairs at 3.04 Å (0.2 μB on only 1/3 of the Ti and 0.8 to 1.3 μB on Fe)", "energy_meV_per_magnetic_atom": 128}]}, "ground_state": {"method": "r²SCAN", "program": "dft", "energy_above_hull_meV_per_atom": 25}, "notes_on_the_results": {"notes": ["By their coarse meshes of k-points, the list's energies can be several meV off.", "The polarisation is averaged over about 0.1 eV, and is negative since it favours the minority spin.", "This is the lowest state found from 87 collinear starts. The list's distances and energies, per Fe, are from rougher runs with fewer k-points, on the structure relaxed from parallel spins. Some spins of a parallel start turned over by themselves, so there is no relaxed parallel state to compare with. The list leaves out further states, from +145 up."]}}